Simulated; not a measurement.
{"formula": "CoNiRh2", "space_group": "I-4m2", "property": "magnetic ground state among collinear orders", "method": {"name": "r²SCAN", "program": "dft", "known_error": "On metals of V to Ni other than oxides and halides in our tests, it told rightly whether a magnet has a net moment or is an antiferromagnet in 82 of 96, made strong magnets' net moments 14% too large on average, and gave moments to 13 of 22 that have no magnetic order. Its competing phases and elements may have used any of our builds. Put on one zero, their energies agreed within 0.13 meV per atom in nine of ten, but about one magnetic run in fifty ended in another state."}, "notes": ["The moments are spins alone, and a site's is that within a sphere whose radius is about 0.4 of its atom's shortest bond.", "A label such as Rh1 counts that element's sites, in the structure's order.", "Moments that are too large can reverse the polarisation's sign, as they do in iron.", "r²SCAN puts the magnetic metals Cr, Fe and Co too low in energy beside many of their compounds, so one that has been made can seem unstable, most of all where that element is among its competing phases.", "In our tests r²SCAN made most magnetic metals' net moments too large, a few by over half. A weak moment can be several times too large, and even a large one may not be real."], "caution": "Some of these results are doubtful; see the notes after them.", "values": {"magnetic_order": "ferromagnetic", "kind_of_order_is_decided_in_this_method": true, "net_moment_μB_per_formula_unit": 4.9, "magnetisation_T": 1.13, "site_moments_μB": {"Co": 2.28, "Ni": 0.96, "Rh1": 0.96, "Rh2": 0.93}, "spin_polarisation_at_fermi_level_percent": -58, "list_of_orders": [{"order": "parallel spins", "energy_meV_per_magnetic_atom": 0}, {"order": "spins opposed in half of the Co–Rh1 pairs at 2.59 Å and half at 3.75 Å (0.4 μB on Ni and 0.2 μB on only half of the Rh)", "energy_meV_per_magnetic_atom": 93}, {"order": "spins opposed in none of the Co–Rh1 pairs at 2.59 Å and all at 3.75 Å (no moment on Ni and 0.6 μB on only half of the Rh)", "energy_meV_per_magnetic_atom": 109}, {"order": "spins opposed in none of the Co–Rh1 pairs at 2.59 Å and all at 3.75 Å (0.1 μB on Ni and 0.7 μB on only half of the Rh)", "energy_meV_per_magnetic_atom": 115}]}, "structure": {"cell": {"a": 3.668, "c": 7.506}, "sites": [["Co", "2a", 0, 0, 0], ["Ni", "2c", 0, 0.5, 0.25], ["Rh", "2b", 0, 0, 0.5], ["Rh", "2d", 0, 0.5, 0.75]], "relaxed_in": "r²SCAN", "starting_structure": "a calculated one from the Alexandria database"}, "ground_state": {"method": "r²SCAN", "program": "dft", "energy_above_hull_meV_per_atom": 39}, "notes_on_the_results": {"notes": ["By their coarse meshes of k-points, the list's energies can be several meV off.", "The polarisation is averaged over about 0.1 eV, and is negative since it favours the minority spin.", "This is the lowest state found from 24 collinear starts. The list's distances and energies, per Co or Ni atom, are from rougher runs with fewer k-points, on the structure relaxed from parallel spins. With the two compared states relaxed and with the full k-points, the best other state lies 83 meV per Co or Ni atom higher. The list leaves out further states, from +139 up.", "The ground state leaves out spin–orbit coupling, which is strong on Rh, and can change or remove the moments, and with them the order and any gap."]}}